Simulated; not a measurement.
{"title": "Further dissociation, on bare monoclinic ZrO₂(-111): first TiCl₄ dissociates at its bond to Cl; and in this step the fragment gives Cl to the face", "sort": "further dissociation", "process": "Steps of this sort occur in chemical vapour and atomic layer deposition. These molecules and this surface are one of many combinations that were calculated for comparison, and need not be a working process.", "equation": "TiCl₃* → TiCl₂* + Cl*", "notation": "A star marks what is bound to the surface.", "surface": "bare monoclinic ZrO₂(-111), carrying the product of TiCl₄ → TiCl₃* + Cl*. Its Ti atom is bonded to two O of the face's own", "molecules": ["TiCl₄, titanium tetrachloride"], "series": [{"series": "on several surfaces: first TiCl₄ dissociates at its bond to Cl; and in this step the fragment gives Cl to the face", "what_changes": "the surface", "here": "bare monoclinic ZrO₂(-111)"}, {"series": "on bare monoclinic ZrO₂(-111): first MCl₄ dissociates at its bond to Cl; and in this step the fragment gives Cl to the face", "what_changes": "the central atom M", "here": "Ti"}, {"series": "on bare monoclinic ZrO₂(-111): first TiL₄ dissociates at its bond to L; and in this step the fragment gives L to the face", "what_changes": "the ligand L", "here": "Cl"}, {"series": "on bare monoclinic ZrO₂(-111): TiCl₄ loses one Cl after another, the first as it arrives from the gas", "what_changes": "the number of ligands already lost", "here": 1}], "method": {"slab": "The slab was cut from the bulk crystal, with 3 trilayers, of which the lowest is held. Its back is bare and relaxed. The cell has r²SCAN+rVV10's own lattice constants. For this record DFT relaxed all but the 36 held atoms of the slab's 113 (TiZr₃₆O₇₂Cl₄), in a periodic cell of 11.97 by 12.18 Å at 114° (1.33 nm²) that is 25 Å high.", "dft": "Plane-wave PAW DFT in our DFT code, with a cutoff of 540 eV (around which the plane waves fade out), the Γ point alone, Gaussian smearing of 0.01 eV and a dipole correction. Structures were converged on r²SCAN+rVV10's own forces, to 0.03 eV/Å unless a doubt says otherwise, by our optimiser, in which a learned potential only chooses the next point. Each energy is then a single point with a search for lower electronic states, magnetic ones included. The values in HSE06-D3(BJ), rev-vdW-DF2, RPBE and ωB97M-V are such single points on r²SCAN+rVV10's structures, and not those methods' own minima or saddles. RPBE has no dispersion term, so can put a state that dispersion binds, as it does a large adsorbed molecule, far too high.", "search": "Paths were searched with the potential PET-MAD (PET-MAD-S 1.6, learned from r²SCAN without spin), with D3(BJ) added. From 12 choices of reacting atoms it relaxed 204 poses with the bonds half made, tried to climb from 31 of them to saddles, and drove the bonds from 20 other starts, and found 26 paths, repeats included. The choices were of these sorts: towards a Zr atom bonded to one Cl and six O, with the Ti brought to an O atom bonded to three Zr; towards a Zr atom bonded to six O, with the Ti brought to an O atom bonded to three Zr. A second learned potential made 153 further searches for saddles. The path that is given began as the second potential's proposal. 8 of the lowest paths were then tried in DFT. The record gives one that runs downhill from the gas if there is one, and otherwise the lowest, preferring those without side reactions. Each saddle has a negative curvature in DFT, and was followed down on both sides. A lower path, or another reaction altogether, may exist.", "zero_point_terms": "They are harmonic, from the vibrations of 10 atoms at and around the reacting bonds, with all the others held. Each is for r²SCAN+rVV10's own states, and needn't suit a method whose value is between others.", "warnings": "The optimiser's points go through the program's interface for dynamics, which can warn of a trajectory's energy whenever the search jumps to an unrelated structure. A real change of electronic state at a given structure shows against its single point, and is then listed as a doubt."}, "known_errors": ["This sort of step hasn't been checked against measurements. Where 17 of our saddles' energies from the gas were set against experiments, mostly for small molecules on silicon and metals, r²SCAN+rVV10 was off by 0.38 eV on average (70% of their mean size), and too low in 16. On the same structures the error was 0.30 eV (55%) in rev-vdW-DF2, 0.28 eV (51%) in RPBE.", "In 97 random steps of this kind, searched with one potential, a second search with twice the tries found a path more than 0.1 eV lower, or one with no barrier, in 16, where barriers averaged 0.9 eV. Three slower ones hadn't ended, and neither search can find a mechanism that wasn't among its routes.", "On our structures, mostly of non-metals, VASP's single points repeated 133 of r²SCAN+rVV10's barriers to 0.008 eV on average (1% of their mean size), and 159 reaction energies to 0.012 eV (1%). A finer k-mesh moved such values by under 0.01 eV on average (under 1%), and by 0.17 eV at most.", "Energies are electronic ones, extrapolated to no smearing, with no zero-point, thermal or entropy terms and no spin–orbit coupling. They hold for this slab and coverage, and the slab's size wasn't varied for this case."], "reacting_bonds": {"site_and_mechanism": "towards a Zr atom bonded to one Cl and six O, with the Ti brought to an O atom bonded to three Zr (as the search began, since a pair that it drew together doesn't meet on the path)", "bonds_to_break": ["Ti109–Cl111"], "pairs_that_the_search_drew_together": ["Ti109–O86"], "bonds_free_to_break_or_stay": ["O86–Zr88"]}, "outcome": "One saddle was found on the path.", "values": [{"quantity": "barrier", "definition": "The energy of the saddle less that of the surface before the step.", "eV": {"r²SCAN+rVV10": 0.07, "HSE06-D3(BJ)": 0.07, "rev-vdW-DF2": 0.07, "RPBE": 0.08, "ωB97M-V": 0.07}, "agreement": "The slab's 4 methods with dispersion span 0.00 eV.", "zero_point_term_to_add_eV": {"r²SCAN+rVV10": -0.01}}, {"quantity": "reverse barrier", "definition": "The energy of the saddle less that of the path's end.", "eV": {"r²SCAN+rVV10": 0.18, "HSE06-D3(BJ)": 0.22, "rev-vdW-DF2": 0.16, "RPBE": 0.13, "ωB97M-V": 0.23}, "agreement": "The slab's 4 methods with dispersion span 0.07 eV, or 39% of r²SCAN+rVV10's value.", "zero_point_term_to_add_eV": {"r²SCAN+rVV10": 0.0}}, {"quantity": "reaction energy", "definition": "The energy of the path's end less that of the surface before the step. It's negative where the step releases energy. The product is the minimum in which this path ends, and may not be the lowest.", "eV": {"r²SCAN+rVV10": -0.11, "HSE06-D3(BJ)": -0.16, "rev-vdW-DF2": -0.08, "RPBE": -0.05, "ωB97M-V": -0.16}, "agreement": "The slab's 4 methods with dispersion agree on the sign, and span 0.08 eV, or 73% of r²SCAN+rVV10's value. RPBE, without dispersion, has the same sign as r²SCAN+rVV10.", "zero_point_term_to_add_eV": {"r²SCAN+rVV10": 0.0}}], "rate_constants": {"about": "log₁₀ of rates in s⁻¹ over one saddle at one site, by harmonic transition-state theory. Each takes its method's energies, and r²SCAN+rVV10's quantum vibrations of the atoms that the zero-point terms cover, with those under 50 cm⁻¹ raised to that. The spread is that of the methods with dispersion. It isn't the whole error, since tunnelling, other paths, anharmonic motion and the other atoms' entropy are left out. None is given where a barrier is too low for the theory, or from a molecule that the method binds by under 3kT. They haven't been checked against measurements, and aren't rates of growth or etching.", "tables": [{"of": "From the surface before the step over the saddle.", "rates": [{"celsius": 100, "log10_per_second": {"r²SCAN+rVV10": 11.5, "HSE06-D3(BJ)": 11.5, "rev-vdW-DF2": 11.4, "RPBE": 11.4, "ωB97M-V": 11.4}, "spread_in_decades": 0.1}, {"celsius": 200, "log10_per_second": {"r²SCAN+rVV10": 11.7, "HSE06-D3(BJ)": 11.7, "rev-vdW-DF2": 11.6, "RPBE": 11.6, "ωB97M-V": 11.6}, "spread_in_decades": 0.1}, {"celsius": 300, "log10_per_second": {"r²SCAN+rVV10": 11.8, "HSE06-D3(BJ)": 11.8, "rev-vdW-DF2": 11.8, "RPBE": 11.7, "ωB97M-V": 11.8}, "spread_in_decades": 0.0}, {"celsius": 400, "log10_per_second": {"r²SCAN+rVV10": 11.9, "HSE06-D3(BJ)": 11.9, "rev-vdW-DF2": 11.8, "RPBE": 11.8, "ωB97M-V": 11.9}, "spread_in_decades": 0.1}]}, {"of": "Backwards from the path's end over the saddle.", "rates": [{"celsius": 100, "log10_per_second": {"r²SCAN+rVV10": 9.7, "HSE06-D3(BJ)": 9.2, "rev-vdW-DF2": 10.1, "RPBE": 10.5, "ωB97M-V": 9.1}, "spread_in_decades": 1.0}, {"celsius": 200, "log10_per_second": {"r²SCAN+rVV10": 10.2, "HSE06-D3(BJ)": 9.8, "rev-vdW-DF2": 10.5, "RPBE": 10.8, "ωB97M-V": 9.8}, "spread_in_decades": 0.7}, {"celsius": 300, "log10_per_second": {"r²SCAN+rVV10": 10.6, "HSE06-D3(BJ)": 10.2, "rev-vdW-DF2": 10.8, "RPBE": 11.1, "ωB97M-V": 10.2}, "spread_in_decades": 0.6}, {"celsius": 400, "log10_per_second": {"r²SCAN+rVV10": 10.8, "HSE06-D3(BJ)": 10.5, "rev-vdW-DF2": 11.0, "RPBE": 11.2, "ωB97M-V": 10.5}, "spread_in_decades": 0.5}]}]}, "notes": ["A separate search over sites and conformers found no product of this equation alone that lies more than 0.05 eV below this path's."], "states": {"about": "All of these are r²SCAN+rVV10's, unless a key names another method. An atom's number is its place in the cell, and a bonded neighbour is any atom within about 1.3 times the sum of the covalent radii, which at a saddle can be a mere contact. Energies count from the surface before the step, with any arriving gas far away. An imaginary wavenumber is from DFT's curvature along a direction that the optimiser's model gave, so its size is a lower limit. A slab's gap and edges are those of the whole thin slab at its k-points, surface states and underside included, so they aren't the material's own. The dipole is the whole cell's, and is positive where its positive end is on top.", "in_order": [{"state": "the surface before the step", "is": "a minimum", "energy_eV": 0.0, "lengths_Å": {"Ti109–Cl111": 2.39, "Ti109–O86": 3.7, "O86–Zr88": 2.19}, "bonded_neighbours_Å": {"O86": "Zr83 2.02, Zr93 2.10, Zr88 2.19", "Zr88": "O96 2.03, O79 2.13, O101 2.15, O67 2.17, O77 2.17, O86 2.19, Cl111 2.91", "Ti109": "O107 1.76, O104 1.97, Cl112 2.22, Cl113 2.36, Cl111 2.39", "Cl111": "Ti109 2.39, Zr88 2.91"}, "bader_charges_e": {"O86": -1.32, "Zr88": 2.65, "Ti109": 2.15, "Cl111": -0.67}, "gap_eV": {"r²SCAN+rVV10": 3.02, "HSE06-D3(BJ)": 4.16}, "band_edges_from_the_vacuum_eV": {"r²SCAN+rVV10": {"highest_filled": -7.71, "lowest_empty": -4.69}, "HSE06-D3(BJ)": {"highest_filled": -8.36, "lowest_empty": -4.2}}, "dipole_e_Å": -0.62}, {"state": "the path's start", "is": "a minimum", "energy_eV": 0.0, "lengths_Å": {"Ti109–Cl111": 2.4, "Ti109–O86": 3.7, "O86–Zr88": 2.19}}, {"state": "the saddle", "is": "a saddle", "energy_eV": 0.07, "lengths_Å": {"Ti109–Cl111": 2.51, "Ti109–O86": 3.72, "O86–Zr88": 2.19}, "imaginary_wavenumber_per_cm": 38, "bonded_neighbours_Å": {"O86": "Zr83 2.02, Zr93 2.10, Zr88 2.19", "Zr88": "O96 2.03, O79 2.14, O101 2.16, O67 2.17, O86 2.19, O77 2.20, Cl111 2.79", "Ti109": "O107 1.76, O104 1.97, Cl112 2.23, Cl113 2.27, Cl111 2.51", "Cl111": "Ti109 2.51, Zr88 2.79"}, "bader_charges_e": {"O86": -1.32, "Zr88": 2.65, "Ti109": 2.15, "Cl111": -0.7}, "gap_eV": {"r²SCAN+rVV10": 3.14, "HSE06-D3(BJ)": 4.27}, "dipole_e_Å": -0.64}, {"state": "the path's end", "is": "a minimum", "energy_eV": -0.11, "lengths_Å": {"Ti109–Cl111": 2.97, "Ti109–O86": 4.04, "O86–Zr88": 2.18}, "bonded_neighbours_Å": {"O86": "Zr83 2.01, Zr93 2.09, Zr88 2.18", "Zr88": "O96 2.02, O79 2.16, O101 2.17, O67 2.18, O86 2.18, O77 2.26, Cl111 2.71", "Ti109": "O107 1.77, O104 1.80, Cl112 2.21, Cl113 2.30", "Cl111": "Zr88 2.71, Zr98 3.01"}, "bader_charges_e": {"O86": -1.31, "Zr88": 2.65, "Ti109": 2.15, "Cl111": -0.73}, "gap_eV": {"r²SCAN+rVV10": 3.17, "HSE06-D3(BJ)": 4.28}, "dipole_e_Å": -0.53, "other_bonds_since_the_reactants": "Zr89–Cl113 formed, and Zr92–Cl113 and Zr98–O104 parted"}]}, "structures": {"about": "Positions in Å of the reacting groups and the atoms that hold them, with the vacuum along +z. The slab is periodic in its plane, so two bonded atoms may be printed a cell apart. The minima and saddles are r²SCAN+rVV10's.", "the path's start": "O67 1.66 5.69 11.31; O77 3.32 7.38 12.61; O79 2.46 3.78 12.88; Zr83 2.18 9.17 13.08; O86 0.89 7.64 13.34; Zr88 2.08 5.80 13.43; Zr93 -1.10 7.03 13.62; O96 0.19 5.31 13.98; Zr98 5.19 7.20 13.95; O101 4.06 5.32 14.13; O104 3.83 9.07 14.45; O107 1.39 9.98 14.99; Ti109 2.70 9.44 16.02; Cl111 2.46 7.05 16.02; Cl112 1.99 9.62 18.12; Cl113 4.45 10.98 16.39", "the saddle": "O67 1.67 5.70 11.31; O77 3.34 7.43 12.65; O79 2.46 3.78 12.88; Zr83 2.17 9.18 13.10; O86 0.89 7.63 13.32; Zr88 2.09 5.80 13.44; Zr93 -1.10 7.03 13.61; O96 0.20 5.31 13.98; Zr98 5.18 7.19 13.99; O101 4.09 5.29 14.09; O104 3.81 9.24 14.55; O107 1.24 9.95 14.96; Ti109 2.57 9.54 16.04; Cl111 2.63 7.03 15.89; Cl112 1.76 9.23 18.09; Cl113 3.64 11.49 16.50", "the path's end": "O67 1.69 5.73 11.33; O77 3.38 7.52 12.71; O79 2.46 3.78 12.88; Zr83 2.13 9.21 13.17; O86 0.88 7.63 13.31; Zr88 2.10 5.83 13.47; Zr93 -1.10 7.02 13.61; O96 0.22 5.30 13.99; Zr98 5.23 7.08 14.02; O101 4.10 5.26 14.08; O104 3.75 9.75 14.80; O107 1.08 10.01 14.98; Ti109 2.50 10.14 16.03; Cl111 2.74 7.20 15.72; Cl112 2.47 9.57 18.17; Cl113 2.61 12.43 16.20"}, "run_times": ["search for the lowest product with the learned potential PET-MAD and D3(BJ), 2 runs (113 atoms): 402 to 524 s each on 16 vCPUs (AMD EPYC).", "first guesses at the step's saddles with the learned potential PET-MAD and D3(BJ), 2 runs (113 atoms): 436 to 751 s each on 16 vCPUs (AMD EPYC).", "relaxations with a learned potential, and not DFT, 2 runs (113 atoms): 26 to 36 s each on one shared H100.", "checks of the proposed structures with the learned potential PET-MAD and D3(BJ), 3 runs (113 atoms): 23 to 76 s each on 8 vCPUs (AMD EPYC, Intel Xeon).", "r²SCAN+rVV10 relaxation in our DFT code, with the learned potential PET-MAD choosing the steps, 9 runs (108 to 113 atoms): 47 to 86 s each on 16 vCPUs (AMD EPYC, Intel Xeon).", "r²SCAN+rVV10 single point in our DFT code, with a search for lower electronic states, 12 runs (108 to 113 atoms): 62 to 371 s each on 16 vCPUs (AMD EPYC, AMD EPYC 9755, Intel Xeon, Intel Xeon 6975P-C).", "r²SCAN+rVV10 relaxation of a molecule in our DFT code, with the learned potential PET-MAD choosing the steps (5 atoms): 19 s on 8 vCPUs (AMD EPYC).", "r²SCAN+rVV10 single point of a molecule in our DFT code, with a search for lower electronic states (5 atoms): 27 s on 8 vCPUs (AMD EPYC).", "search for the step's paths with the learned potential PET-MAD and D3(BJ) (113 atoms): 3,796 s on 16 vCPUs (AMD EPYC).", "searches for saddles and their ends with a learned potential, and not DFT, 3 runs (113 atoms): 12 to 98 s each on one shared H100.", "turning groups about their bonds, with no energies: 2 s on 4 vCPUs (Intel Xeon).", "r²SCAN+rVV10 search for saddles and their ends in our DFT code, with the learned potential PET-MAD choosing the steps (113 atoms): 4,151 s on 16 vCPUs (Intel Xeon).", "rev-vdW-DF2 single point in our DFT code, with a search for lower electronic states (113 atoms): 45 s on 16 vCPUs (AMD EPYC).", "RPBE single point in our DFT code, with a search for lower electronic states (113 atoms): 57 s on 16 vCPUs (Intel Xeon).", "HSE06-D3(BJ) single point in our DFT code, with a search for lower electronic states (113 atoms): 21 s on one H100.", "ωB97M-V single point in our DFT code, with a search for lower electronic states (113 atoms): 44 s on one H100.", "rev-vdW-DF2 single points on 2 structures in our DFT code, with a search for lower electronic states (113 atoms): 71 s on 16 vCPUs (AMD EPYC).", "RPBE single points on 2 structures in our DFT code, with a search for lower electronic states (113 atoms): 70 s on 16 vCPUs (AMD EPYC).", "HSE06-D3(BJ) single points on 2 structures in our DFT code, with a search for lower electronic states (113 atoms): 35 s on one H100.", "ωB97M-V single points on 2 structures in our DFT code, with a search for lower electronic states (113 atoms): 85 s on one H100.", "r²SCAN+rVV10 force constants by finite differences in our DFT code, 3 runs (113 atoms): 397 to 721 s each on 16 vCPUs (AMD EPYC, Intel Xeon)."]}